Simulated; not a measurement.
{"formula": "C11H10BF2IN2", "space_group": "P-1", "property": "spin–orbit splittings at the band edges", "method": {"name": "r²SCAN with spin–orbit coupling", "program": "dft", "known_error": "In our tests on 11 semiconductors with no atom heavier than tellurium, r²SCAN's split-off energies were typically 5% under the measured ones (in Carrier and Wei, arXiv:cond-mat/0403409), while its gaps are usually too narrow, and its spin splittings have had only one test against measurement (Sakano et al., arXiv:1205.3005)."}, "notes": ["The bands, and so the gap, were made self-consistent with spin–orbit coupling, with no atom moved.", "The crystal has an inversion, which with time reversal keeps every level twofold, so no band's spins are split.", "Coordinates of k are in the reciprocal axes of the conventional cell."], "caution": "The crystal's structure or ground state is in some doubt; see the notes after the results.", "structure": {"cell": {"a": 7.241, "b": 8.464, "c": 9.979, "alpha": 95.06, "beta": 93.26, "gamma": 113.36}, "sites": [["C", "2i", 0.0104, 0.1853, 0.3082], ["C", "2i", 0.021, 0.7294, 0.7993], ["C", "2i", 0.0642, 0.448, 0.2427], ["C", "2i", 0.149, 0.4674, 0.3762], ["C", "2i", 0.2597, 0.6172, 0.465], ["C", "2i", 0.3417, 0.6085, 0.59], ["C", "2i", 0.4193, 0.4821, 0.7561], ["C", "2i", 0.4239, 0.3427, 0.8342], ["C", "2i", 0.477, 0.0681, 0.3116], ["C", "2i", 0.4628, 0.7436, 0.693], ["C", "2i", 0.489, 0.3373, 0.2045], ["H", "2i", 0.0347, 0.9515, 0.6854], ["H", "2i", 0.0664, 0.5517, 0.1863], ["H", "2i", 0.2814, 0.7418, 0.4334], ["H", "2i", 0.279, 0.279, 0.8757], ["H", "2i", 0.3164, 0.0041, 0.3255], ["H", "2i", 0.3955, 0.2754, 0.111], ["H", "2i", 0.4473, 0.2428, 0.7697], ["H", "2i", 0.4366, 0.9581, 0.6066], ["H", "2i", 0.5035, 0.0092, 0.2166], ["H", "2i", 0.4563, 0.6047, 0.0827], ["B", "2i", 0.1752, 0.2708, 0.5568], ["N", "2i", 0.1129, 0.3048, 0.414], ["N", "2i", 0.3177, 0.4496, 0.6327], ["I", "2i", 0.1672, 0.8467, 0.9889], ["F", "2i", 0.0048, 0.1989, 0.6277], ["F", "2i", 0.2694, 0.1563, 0.5464]], "relaxed_in": "r²SCAN+rVV10", "starting_structure": "a measured one from the Crystallography Open Database"}, "values": {"r²SCAN_gap_without_the_coupling_eV": 1.83, "r²SCAN_gap_with_the_coupling_eV": 1.82, "valence_top_at": "zone-boundary point k = (0, 0.5, −0.5)", "conduction_bottom_at": "zone-boundary point k = (0, 0, 0.5)", "valence_spin_splitting_meV": 0, "valence_spin_splitting_coefficient_α_eV_Å": 0, "conduction_spin_splitting_meV": 0, "conduction_spin_splitting_coefficient_α_eV_Å": 0}, "ground_state": {"method": "r²SCAN+rVV10", "program": "dft", "energy_above_hull_meV_per_atom": 215, "magnetic_order": "none"}, "notes_on_the_results": {"notes": ["Without the coupling, neither edge is a threefold level that lies clear of the other bands, so no split-off energy is given.", "The remaining notes are on the crystal's structure and ground state.", "Its volume ends 5% smaller than in the measured structure from which it began. The calculation leaves out thermal and zero-point expansion.", "In our tests on crystals of molecules, so narrow a gap in r²SCAN+rVV10 was typically 25 to 40% narrower than HSE06's, which may itself be too narrow."]}, "run_times": {"this_property": ["r²SCAN single point, 2 runs (54 atoms): 14 s (24 k-points) and 20 s (75 k-points) on 16 vCPUs.", "r²SCAN single point with band energies, 3 runs (54 atoms, 24 k-points): from 14 s (bands at 15 k-points) to 30 s (bands at 108 k-points) on 16 vCPUs, summing to 59 s.", "r²SCAN+SOC single point with band energies (54 atoms, 24 k-points, with a search for the band edges over many further k-points): 52 s on 16 vCPUs (Intel Xeon).", "Together these used 39 vCPU-minutes."]}}